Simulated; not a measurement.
{"series": "Sc(CH3C(O)CHC(CH2)O)(acac)* (acac is acetylacetonate, C5H7O2), on the clean faces of conductors", "what_changes": "the face", "about": "These values are gathered from the members' own records, and the series may have further members that aren't given here. A pair of members is compared in the methods that have both. The methods disagree on it if two put it in opposite orders, each by more than any stated margin, and it's otherwise too close to tell if one is within that margin. Signs are counted likewise. A percentage is null where the mean size is within the margin. Agreement between methods doesn't show that they're right.", "quantities": [{"quantity": "the energy of Sc(solid) + 10 CH4(g) + 4 H2O(g) → Sc(CH3C(O)CHC(CH2)O)(acac)* + 17.5 H2(g), in eV", "methods_and_checks": ["Plane-wave PAW DFT. rev-vdW-DF2 made the structures and vibrations, from starts that learned potentials proposed, and r²SCAN+rVV10, optB88-vdW and RPBE are single points on those structures. optB88-vdW is close kin to rev-vdW-DF2, so their agreement shows little, and RPBE has no dispersion, so it binds large fragments too weakly. A star marks what is adsorbed. Each fragment is alone in its cell on a clean face, where a film that grows is crowded and rough. Energies are electronic, with no zero-point energy unless they say so. Against 9 binding energies of H, O and small molecules on Ru, Rh and Ir, derived from measurements, the mean absolute error was 0.33 eV (29% of the mean size) in rev-vdW-DF2, 0.49 (43%) in r²SCAN+rVV10, 0.33 (29%) in optB88-vdW and 0.29 (25%) in RPBE. In rev-vdW-DF2, all of them were too strong. RPBE's error is mostly that of NH₃ and two alkanes, which it binds too weakly or not at all. In rev-vdW-DF2, 7 differences between them of over 0.2 eV (0.61 on average) were 25% off, and 100% had the right sign. So rev-vdW-DF2 missed our pass mark (0.2 eV and 25%, with differences under 50% off and 85% right in sign). Trends between faces are barely tested. No measured case had a halogen, a precursor or a large ligand, or was on Mo or a compound. In all 26 whole reactions that were checked against tabulated enthalpies (of metal halides, carbonyls and RuO₄), all four methods put the way from the gaseous precursor to the film too far uphill, by a mean 1.6 to 1.9 eV a molecule (47% to 57% of the mean size). Their spread doesn't show this error, and how it's shared among the steps is unknown."], "members": [{"member": "Al₃Sc(111)", "rev-vdW-DF2": 4.54, "r²SCAN+rVV10": 5.69, "optB88-vdW": 3.98, "RPBE": 8.79}, {"member": "ScSi(010)", "rev-vdW-DF2": 1.62, "r²SCAN+rVV10": 2.59, "optB88-vdW": 0.91, "RPBE": 5.74}], "agreement": {"margin": 0.05, "all methods but RPBE": {"on_each_member's_sign": {"agree": 2, "disagree": 0}, "on_each_pair's_order": {"agree": 1, "disagree": 0}}, "all methods": {"on_each_member's_sign": {"agree": 2, "disagree": 0}, "on_each_pair's_order": {"agree": 1, "disagree": 0}}, "r²SCAN+rVV10 against rev-vdW-DF2": {"on_each_member's_sign": {"agree": 2, "disagree": 0}, "on_each_pair's_order": {"agree": 1, "disagree": 0}, "mean_difference": 1.06, "mean_absolute_difference_as_percent_of_the_mean_size": 34.4, "mean_absolute_difference_in_changes_between_members_as_percent_of_their_mean_size": 6.2}, "optB88-vdW against rev-vdW-DF2": {"on_each_member's_sign": {"agree": 2, "disagree": 0}, "on_each_pair's_order": {"agree": 1, "disagree": 0}, "mean_difference": -0.635, "mean_absolute_difference_as_percent_of_the_mean_size": 20.6, "mean_absolute_difference_in_changes_between_members_as_percent_of_their_mean_size": 5.1}, "RPBE against rev-vdW-DF2": {"on_each_member's_sign": {"agree": 2, "disagree": 0}, "on_each_pair's_order": {"agree": 1, "disagree": 0}, "mean_difference": 4.18, "mean_absolute_difference_as_percent_of_the_mean_size": 135.9, "mean_absolute_difference_in_changes_between_members_as_percent_of_their_mean_size": 4.5}}}]}